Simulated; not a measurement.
{"formula": "SmZnAsO", "space_group": "P4/nmm", "property": "band gap", "method": {"name": "HSE06, without phonons or spin–orbit coupling", "program": "our DFT code", "known_error": "In our tests on six semiconductors with 4f electrons in the core, HSE06's gap was narrower than the measured one, mostly an edge of absorption, by 0.35 eV on average and by up to 0.6."}, "notes": ["Real 4f levels can lie within the gap, and absorb light below it.", "The remaining notes are on the crystal's structure and ground state.", "Sm is calculated as trivalent, with its 4f electrons held in the core, so their moment and levels are left out. Its PAW file is pslibrary's, regenerated with an added f projector that was set by agreement with VASP.", "Sm's empty 4f level may really lie below the conduction band, and narrow the gap."], "values": {"band_gap_eV": 1.77, "gap_type": "direct", "valence_top_at": "Γ", "conduction_bottom_at": "Γ", "least_direct_gap_eV": 1.77}, "measured": ["Measured: band gap 1.9 eV (optical)."], "structure": {"origin_choice": 2, "cell": {"a": 3.995, "c": 8.97}, "sites": [["Sm", "2c", 0.25, 0.25, 0.3723], ["Zn", "2a", 0.75, 0.25, 0], ["As", "2c", 0.25, 0.25, 0.824], ["O", "2b", 0.75, 0.25, 0.5]], "relaxed_in": "r²SCAN", "starting_structure": "a calculated one, made by putting other elements into a structure from the Materials Project or the Crystallography Open Database and relaxing it with the learned potential PET-OMat"}, "ground_state": {"method": "r²SCAN", "program": "our DFT code", "energy_above_hull_meV_per_atom": 0, "band_gap_eV": 1.35, "magnetic_order_without_4f_moments": "none"}, "run_times": {"this_property": ["Our DFT code, HSE06 single point with band energies (8 atoms, 147 k-points, bands at 3 k-points): 1.8 min on 16 vCPUs (Intel Xeon Platinum 8488C)."]}}